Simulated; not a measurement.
{"formula": "CaNiMoO(PO4)2", "space_group": "Pnma", "property": "Bader charges", "method": {"name": "r²SCAN+U (U = 2.4 eV on Ni and 2.7 eV on Mo), with Bader's analysis of the density", "program": "our DFT code", "known_error": "In our tests on over 100 crystals, our DFT code's and VASP's mean charges of an element differed by 0.01 e in the median, and by about 0.3 e at most, in perchlorates, where our DFT code's match a calculation with all the electrons."}, "notes": ["Sites are numbered by element in the order of the structure's list, and are given only where an element's atoms differ by 0.05 e or more.", "A Bader charge is not an oxidation state: in a salt it's usually smaller, and in an alloy it also counts how the atoms share the space.", "Our own script averages the atoms' charges, and gives any maximum of the density on a bond between two like atoms of a non-metal or metalloid to those atoms.", "The remaining notes are on the crystal's structure and ground state.", "The gap in r²SCAN+U may be too narrow, but a U on Mo or W can also open a gap in a crystal that is really a metal.", "r²SCAN+U can choose the wrong magnetic order, or give one to a crystal that really has none."], "structure": {"cell": {"a": 14.204, "b": 6.56, "c": 7.449}, "sites": [["Ca", "4c", 0.2129, 0.25, 0.1027], ["Ni", "4a", 0, 0, 0], ["Mo", "4c", 0.1187, 0.25, 0.6479], ["P", "4c", 0.3143, 0.25, 0.6222], ["P", "4c", 0.4314, 0.25, 0.1529], ["O", "4c", 0.0087, 0.25, 0.4894], ["O", "4c", 0.0636, 0.25, 0.8713], ["O", "4c", 0.2388, 0.25, 0.469], ["O", "4c", 0.2485, 0.25, 0.7906], ["O", "4c", 0.4782, 0.25, 0.3365], ["O", "8d", 0.1277, 0.5545, 0.1205], ["O", "8d", 0.1351, 0.5672, 0.6305]], "relaxed_in": "r²SCAN+U (U = 2.4 eV on Ni and 2.7 eV on Mo)", "starting_structure": "a calculated one from the Materials Project"}, "values": {"mean_charges_e": {"Ca": 1.69, "Ni": 1.4, "Mo": 2.4, "P": 3.89, "O": -1.47}, "charges_of_unlike_sites_e": {"O1": -1.48, "O2": -1.13, "O3": -1.51, "O4": -1.51, "O5": -1.52, "O6": -1.54, "O7": -1.52}, "mean_basin_volumes_Å3": {"Ca": 12.8, "Ni": 9.1, "Mo": 11.2, "P": 2.8, "O": 15.0}}, "ground_state": {"method": "r²SCAN+U", "program": "our DFT code", "energy_above_hull_meV_per_atom": 9, "magnetic_order": "ferrimagnetic"}, "run_times": {"this_property": ["Our DFT code, r²SCAN+U single point with Bader charges (56 atoms, 64 k-points, spin-polarised): 2.9 min on 16 vCPUs (AMD EPYC)."]}}